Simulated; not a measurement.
{"formula": "TbCl2F", "space_group": "C2/c", "property": "Bader charges", "method": {"name": "r²SCAN, with Bader's analysis of the density", "program": "our DFT code", "known_error": "In our tests on ten compounds of lanthanides with 4f in the core, our DFT code's charge on the lanthanide was 0.03 to 0.08 e higher than VASP's, and no other element's differed by more."}, "notes": ["A Bader charge is not an oxidation state: in a salt it's usually smaller, and in an alloy it also counts how the atoms share the space.", "Our own script averages the atoms' charges, and gives any maximum of the density on a bond between two like atoms of a non-metal or metalloid to those atoms.", "The remaining notes are on the crystal's structure and ground state.", "Tb is calculated as trivalent, with its 4f electrons held in the core, so their moment and levels are left out. Its PAW file is pslibrary's, regenerated with an added f projector that was set by agreement with VASP.", "Tb's filled 4f level can really lie above the anions' bands, and narrow the gap greatly.", "The gap in r²SCAN is usually too narrow, unless a real 4f level lies inside it."], "structure": {"cell": {"a": 8.884, "b": 5.808, "c": 6.827, "beta": 109.79}, "sites": [["Tb", "4e", 0, 0.2316, 0.25], ["Cl", "8f", 0.1896, 0.4732, 0.6059], ["F", "4a", 0, 0, 0]], "relaxed_in": "r²SCAN", "starting_structure": "a calculated one from the Materials Project"}, "values": {"mean_charges_e": {"Tb": 2.26, "Cl": -0.73, "F": -0.79}, "mean_basin_volumes_Å3": {"Tb": 14.7, "Cl": 26.7, "F": 14.7}}, "ground_state": {"method": "r²SCAN", "program": "our DFT code", "energy_above_hull_meV_per_atom": 2, "magnetic_order_without_4f_moments": "none"}, "run_times": {"this_property": ["Our DFT code, r²SCAN single point with Bader charges (8 atoms, 245 k-points): 14 s on 4 vCPUs (AMD EPYC)."]}}